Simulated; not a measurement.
{"formula": "Ce2ScB6C3", "space_group": "P6/mmm", "property": "optical response and colour of a metal", "method": {"name": "r²SCAN", "program": "dft", "known_error": "In our tests on 21 metals, its reflectance near 633 nm missed the measured one by 4 percentage points in the median, but by 19 to 28 in copper, TiN and AuAl₂, and in an earlier test by 38 in VN."}, "notes": ["The spectrum is that of independent particles, without local fields or spin–orbit coupling. The free electrons' damping isn't calculated, but taken as 0.1 eV. The transitions between bands are smeared by 0.1 eV, and their lifetimes, which would smooth peaks and dips, are left out.", "A reflectance is a flat surface's at normal incidence, and the colour is that of its mirror reflection in daylight. They and ε are means over polarisations. The film is free-standing and has that mean ε, and the sunlight is AM1.5G. The sphere is far smaller than the wavelength, and a value for a range is a mean over photon energy.", "Correlation, which makes the electrons of a narrow f band heavier, is left out, so the real plasma energies are probably lower. r²SCAN misplaces the f levels of Ce, so the transitions from or to them are unreliable.", "The lowest plasmon is taken as the first energy at which ε₁ rises through zero with an ε₂ under 2, or under 5 if that zero is sharp. The strongest peak of energy loss can lie far higher. Over 8 eV ε₁ often grazes zero, so the plasmon can be many eV wide, and another zero could have counted. Its energy hasn't been tested against measurement.", "The remaining notes are on the crystal's structure and ground state.", "r²SCAN leaves the 4f electron of trivalent Ce at the Fermi level, which can make an insulator a metal. A partly filled 4f shell has several states in r²SCAN, and a calculation can end in one that is up to 0.1 eV per atom above the lowest."], "structure": {"cell": {"a": 6.558, "c": 3.549}, "sites": [["Ce", "2c", "1/3", "2/3", 0], ["Sc", "1a", 0, 0, 0], ["B", "6k", 0.2735, 0, 0.5], ["C", "3g", 0.5, 0, 0.5]], "relaxed_in": "r²SCAN", "starting_structure": "a calculated one, made by putting other elements into a structure from the Materials Project or the Crystallography Open Database and relaxing it with the learned potential PET-OMat"}, "values": {"unscreened_plasma_energy_of_free_electrons_eV": 3.27, "polarisation_of_plasmon_and_onset": "none, as they are those of the mean ε", "lowest_plasmon_eV": 17.24, "interband_onset_eV": null, "reflectance_percent": {"450 nm": 44, "550 nm": 54, "633 nm": 54, "650 nm": 54}, "permittivity_at_633_nm": {"ε1": -1.1, "ε2": 19}, "interband_ε2": {"0.5 eV": 34, "0.75 eV": 23, "1 eV": 22, "1.25 eV": 24, "1.5 eV": 23, "2 eV": 18, "3 eV": 6.5, "5 eV": 8.5}, "plasmonic_quality_−ε1/ε2_at_633_nm": 0.06, "colour_CIELAB": {"L*": 78, "a*": -4, "b*": 9, "C*": 10}, "sunlight_absorbed_by_an_opaque_piece_percent": 48, "daylight_through_a_10_nm_film_percent": 28, "width_of_hyperbolic_range_eV": 0.0, "absorption_of_a_small_sphere_in_water_um2_per_um3": {"400 to 700 nm": 23, "700 to 1350 nm": 5.2}, "mean_interband_ε2_from_800_to_2500_nm": 24}, "ground_state": {"method": "r²SCAN", "program": "dft", "energy_above_hull_meV_per_atom": 0, "magnetic_order": "none"}, "notes_on_the_results": {"notes": ["The mean ε₁ first rises through zero at 0.80 eV, but with an ε₂ of 24 that is too damped to count as a plasmon. The lowest zero that is sharp, or has little loss, is the plasmon at 17.24 eV.", "Up to 8 eV, the mean ε₂ of the transitions between bands has a local peak of 10 at 4.7 eV. It is already over 1 at 0.3 eV, the lowest energy that is looked at, so no onset is given. A clear window, in which it stays under 1 just above the plasmon, is looked for only where the plasmon lies under 5 eV.", "At 633 nm, by axis, ε is 0.29 + 19i across c and −3.7 + 18i along c. Depending on the polarisation, it reflects 53% across c and 57% along c, a contrast of 4 points.", "Between 0.5 and 5 eV, a small sphere of it in water absorbs with its most prominent peak at 2.93 eV, where its cross-section for each volume is 38 μm² per μm³ and ε is −0.79 + 7.0i for the polarisation that absorbs most. By 5 eV that cross-section has risen further, to 49. The sphere's plasmon needs ε₁ near −3.5 and a small ε₂.", "From 5.14 eV to 5.78 eV, ε₁ is negative for one polarisation and positive for another, and that is the widest of several such stretches. But to count as hyperbolic it has to be larger in size than ε₂ in both, and no such range is 0.05 eV wide. Within that stretch it comes nearest at 5.36 eV, where ε is −1.0 + 7.2i across c and 3.0 + 7.2i along c."]}, "run_times": {"this_property": ["r²SCAN single point with independent-particle optics (12 atoms, 588 k-points, 106 bands, k·p interpolation between the k-points): 2.3 min on 4 vCPUs (Intel Xeon)."]}}